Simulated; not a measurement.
{"formula": "Mg3Ag2Ga", "space_group": "P4/mmm", "property": "plasma frequency and Fermi velocity", "method": {"name": "r²SCAN", "program": "The DFT code and BoltzTraP2 26.3.1", "known_error": "In our tests on 28 metals, its plasma frequencies missed the measured ones by 13% in the median and were mostly too high, most of all in the magnets Fe and FeSn, at 1.7 and 2.6 times the measured."}, "notes": ["BoltzTraP2 interpolated the bands from 1125 irreducible k-points. The sums over the Fermi surface are at 300 K, without spin–orbit coupling. The plasma frequency is Drude's, unscreened. All electrons are taken to have one mean free path λ, which isn't calculated. Correlations that make electrons heavier are left out."], "values": {"plasma_frequency_eV": 7.59, "rms_fermi_velocity_1e5_m_per_s": 12.2, "resistivity_times_mean_free_path_1e-16_ohm_m2": 11.0, "lowest_plasma_frequency_eV": 7.29, "highest_plasma_frequency_eV": 7.73, "resistivity_times_mean_free_path_along_best_axis_1e-16_ohm_m2": 10.6, "resistivity_times_mean_free_path_along_worst_axis_1e-16_ohm_m2": 11.6}, "structure": {"cell": {"a": 3.351, "c": 9.717}, "sites": [["Mg", "1a", 0, 0, 0], ["Mg", "2g", 0, 0, 0.3319], ["Ag", "2h", 0.5, 0.5, 0.1662], ["Ga", "1d", 0.5, 0.5, 0.5]], "relaxed_in": "r²SCAN", "starting_structure": "a calculated one from the Alexandria database"}, "ground_state": {"method": "r²SCAN", "program": "dft", "energy_above_hull_meV_per_atom": 16, "magnetic_order": "none"}, "notes_on_the_results": {"notes": ["The plasma frequency is 7.73 eV in the ab plane and 7.29 along c, with a root mean square of 7.59. On their own k-mesh, these sums have 0.27 states per eV and atom at the Fermi level.", "The resistivity times λ is 10.6 × 10⁻¹⁶ Ω m² in the ab plane and 11.6 along c, with a harmonic mean of 11.0."]}, "run_times": {"this_property": ["r²SCAN single point with band energies, 5 runs (6 atoms, 392 k-points): from 13 s (bands at 84 k-points) to 24 s (bands at 320 k-points) on 4 vCPUs (AMD EPYC), summing to 96 s.", "r²SCAN single point with band energies, 2 runs (6 atoms, 392 k-points): 6 s (bands at 440 k-points) and 12 s (bands at 1,125 k-points) on 16 vCPUs (AMD EPYC).", "BoltzTraP2, band interpolation and Boltzmann transport, 4 runs (6 atoms, 5 bands): from 12 s (84 irreducible k-points) to 24 s (1,125 irreducible k-points) on 4 vCPUs (AMD EPYC), summing to 67 s.", "Together these used 16 vCPU-minutes."]}}